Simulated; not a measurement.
{"material": "amorphous Sb₂₅Te₇₅", "nominal_atomic_percent": {"Sb": 25.0, "Te": 75.0}, "how_its_cells_were_made": "A learned potential (a NEP) cooled 6 melts of about 100 atoms (starting temperature 1200 K) at 0.7 to 2.1 K/ps, under 0.3 GPa, and another, PET-MAD, annealed them. VASP, in r²SCAN+rVV10 without spin, then relaxed each glass's atoms and volume at 0 K. The melts were cooled under a load, which was chosen to bring six trial glasses near their measured densities. So fast a quench leaves more disorder than a real glass has, and the composition may really crystallise or unmix.", "cell": "Number 5 of 6. One cell's values scatter about the glass's.", "atoms_in_the_cell": {"Sb": 24, "Te": 73}, "structure": {"method": "A learned potential's quench, last relaxed in r²SCAN+rVV10 by our DFT code.", "cubic_cell_side_angstrom": 15.125, "positions_angstrom": {"Sb": [[1.06, 8.65, 1.11], [1.61, 5.71, 4.15], [14.05, 2.98, 14.08], [5.0, 14.13, 12.71], [4.48, 0.46, 8.59], [11.54, 5.24, 11.68], [4.58, 7.58, 3.03], [1.87, 10.96, 12.72], [11.33, 7.63, 1.74], [5.73, 6.37, 7.51], [2.87, 2.41, 11.61], [10.78, 11.94, 10.31], [10.73, 9.23, 5.98], [1.81, 7.29, 8.96], [9.08, 13.0, 5.77], [10.38, 1.63, 5.94], [9.7, 3.74, 15.02], [7.9, 2.31, 3.43], [8.69, 13.06, 0.71], [4.89, 13.91, 3.34], [0.88, 14.55, 12.97], [6.51, 13.5, 8.5], [3.48, 1.86, 4.08], [13.25, 13.87, 5.49]], "Te": [[12.92, 13.44, 11.68], [9.15, 1.39, 10.64], [2.57, 11.87, 7.54], [10.18, 7.11, 7.91], [5.21, 11.82, 6.66], [10.17, 9.52, 11.72], [2.28, 8.35, 13.71], [4.4, 11.99, 14.61], [14.84, 12.47, 9.28], [12.27, 4.45, 1.08], [8.06, 11.07, 13.85], [8.97, 6.17, 13.69], [7.3, 7.72, 9.49], [6.37, 1.6, 10.76], [0.84, 5.23, 7.3], [3.13, 10.02, 2.63], [12.09, 1.06, 3.64], [14.31, 10.45, 3.68], [5.27, 7.86, 11.42], [15.08, 3.4, 3.87], [12.71, 4.95, 5.94], [7.7, 3.15, 7.48], [13.72, 4.71, 9.93], [3.84, 8.32, 6.85], [1.26, 9.19, 5.07], [5.54, 1.29, 2.04], [8.77, 10.78, 7.48], [0.03, 11.51, 15.02], [2.73, 3.21, 8.21], [10.55, 4.47, 4.25], [6.41, 8.82, 5.05], [6.1, 1.15, 6.22], [15.05, 10.0, 10.7], [10.74, 14.41, 7.58], [13.06, 10.03, 13.89], [8.95, 8.01, 4.06], [9.83, 0.85, 1.84], [11.09, 11.98, 4.12], [11.62, 2.53, 12.71], [2.45, 14.43, 6.45], [11.85, 8.19, 9.87], [11.64, 14.36, 14.09], [8.26, 5.32, 5.72], [0.06, 1.72, 11.48], [8.85, 13.49, 11.62], [4.14, 5.2, 9.63], [4.18, 4.55, 4.48], [0.1, 6.49, 11.45], [3.95, 10.13, 10.45], [3.1, 0.93, 14.09], [5.95, 7.61, 0.55], [6.27, 11.85, 10.87], [1.59, 2.19, 1.96], [7.16, 4.41, 12.45], [11.57, 10.45, 1.12], [13.14, 7.0, 14.72], [6.8, 12.02, 2.64], [12.45, 2.58, 7.55], [7.47, 0.14, 14.7], [13.87, 0.37, 0.2], [0.01, 0.49, 7.13], [5.07, 3.99, 14.37], [2.79, 13.81, 10.8], [7.74, 4.63, 1.89], [2.88, 13.42, 1.28], [13.23, 11.43, 7.24], [2.26, 6.02, 1.34], [2.73, 4.8, 13.06], [12.97, 7.63, 4.04], [9.42, 4.21, 10.01], [14.71, 8.29, 7.25], [8.17, 9.22, 0.83], [0.14, 13.14, 3.62]]}}, "density": {"method": "The volume that VASP's r²SCAN+rVV10 gave after the learned potential's quench.", "known_error": "It was about 4% under the measured density in 32 chalcogenide glasses and films.", "g_per_cm3": 5.87}, "thermal_conductivity": {"method": "Calculated by the harmonic theory of Allen and Feldman, in r²SCAN+rVV10 without spin, by our plane-wave PAW DFT code. That relaxed the cell's atoms again at its volume, to 0.003 eV/Å, and found its force constants by perturbation theory, at 300 eV and Γ. They were interpolated to 4×4×4 wavevectors. The long-ranged forces of the Born charges are left out in this cell, where the filled and empty levels at that k-point, which may be a defect's, lie within 0.5 eV, and the levels there are smeared by 0.05 eV. A mode's diffusivity sums its couplings to the others by the heat flux, and we gave that sum's delta function a Gaussian's standard deviation of 0.26 meV, which is four spacings of the lower half of the modes. The modes have Bose–Einstein statistics, and the structure is frozen at every temperature. Anharmonicity, the long free paths of sound waves, any electrons' heat and a film's interfaces are left out.", "known_error": "It usually reads low, and it failed its check on changes. For about 35 chalcogenide glasses and films at room temperature, it gave a median of about 0.75 of the measured value, and 0.6 to 1.15 for eight in ten. Most bulk selenides read about 0.7, as did Ge₂Sb₂Te₅, the best-measured film, while one laboratory's films and two Te-rich glasses mostly read high. It followed the changes among bulk Ge–Ga–Se glasses, but among like tellurides it did worse than assuming none. Other temperatures are unchecked, and many such glasses soften or crystallise below 600 K.", "cautions": ["Some of these results are doubtful; see the notes after them."], "at_300_k_w_per_m_k": 0.154, "along_x_y_and_z_at_300_k_w_per_m_k": [0.162, 0.162, 0.137], "by_temperature_w_per_m_k": {"100 K": 0.145, "150 K": 0.151, "200 K": 0.152, "250 K": 0.153, "300 K": 0.154, "400 K": 0.154, "500 K": 0.155, "600 K": 0.155}, "notes_on_the_results": {"cautions": ["In this cell, some interpolated modes away from Γ are imaginary, and are left out."]}}, "notes_on_the_results": {"remarks": ["3 of the 6 melts showed Bragg peaks at first, and ended amorphous only when cooled again, faster."]}, "run_times": ["r²SCAN+rVV10 relaxation, perturbation theory and Allen–Feldman sums in our DFT code (97 atoms): 3,123 s on 16 vCPUs (AMD EPYC)."]}